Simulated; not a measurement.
{"formula": "C18H46Cl2N2O2Si2", "space_group": "P-1", "property": "relaxed structure and formation energy", "method": {"name": "r²SCAN+rVV10", "program": "dft", "known_error": "On molecular and organic crystals with hydrogen in our tests, none with a Hubbard U, it put 14 formation energies 0.1 eV per atom below their measured enthalpies, and made volumes 5% too small, on average. Its competing phases and elements may have used any of our builds. Put on one zero, their energies agreed within 0.13 meV per atom in nine of ten, but about one magnetic run in fifty ended in another state."}, "notes": ["The hull is built from a list of measured and predicted phases of these elements, in the same method. Most of those were relaxed by a learned potential and then loosely by DFT, which in a few left the potential's cell as it was.", "The formation energy leaves out zero-point energy, which matters with so much hydrogen, and in our tests those of compounds rich in N–H bonds lay 0.06 to 0.19 eV per atom below their measured enthalpies.", "The cohesive energy is relative to free atoms, and not to free molecules.", "An organic compound can lie far above the hull and still keep, since its bonds change only over high barriers.", "The groups are judged by their atoms' distances, and leave out bonds to metals.", "A label such as H1 counts that element's sites, in the structure's order.", "Our list of phases has no other structure of this formula, so none was compared.", "In a crystal of molecules, the gap in r²SCAN+rVV10 was typically 35 to 45% narrower than by G₀W₀ in our tests."], "values": {"formation_energy_eV_per_atom": -0.311, "energy_above_hull_meV_per_atom": 122, "cohesive_energy_eV_per_atom": 4.11, "band_gap_eV": 5.64, "gap_is_direct": false, "least_direct_gap_eV": 5.73, "density_g_per_cm3": 1.2, "volume_Å3_per_atom": 8.62, "magnetic_order": "none", "covalent_groups_of_non_metals_per_formula_unit": {"C18H46N2O2Si2": 1}, "dimensions_of_bonding": 0, "is_polar": false, "nearest_neighbours_Å": {"N–H": 1.04, "H–C": 1.09, "C–O": 1.41, "C–C": 1.51, "Si–O": 1.66, "H–Cl": 2.0}, "neighbours": {"N": "2 H at 1.04 and 1.05 Å (107° apart) and 2 C at 1.48 Å (C–N–C 113°)", "H1, H2, H3, H4, H5, H6, H7, H8, H10, H11, H12, H13, H14, H15, H16, H18, H19, H20, H21, H22 and H23": "1 C at 1.09 to 1.10 Å", "H9": "1 N at 1.04 Å, facing 1 Cl at 2.26 Å (N–H···Cl 141°)", "H17": "1 N at 1.05 Å, facing 1 Cl at 2.00 Å (N–H···Cl 167°)", "Si": "1 O at 1.66 Å and 3 C (2 at 1.87 and 1 at 1.88 Å) [SiOC₃ tetrahedron, angles 104 to 112°]", "C1 and C4": "2 H at 1.09 Å (110° apart), 1 N at 1.48 Å and 1 C at 1.51 to 1.52 Å (N–C–C 109 to 111°)", "C2 and C9": "3 H at 1.09 to 1.10 Å and 1 Si at 1.87 Å", "C3, C5 and C8": "3 H at 1.09 to 1.10 Å and 1 C at 1.53 Å", "C6": "3 C at 1.53 Å and 1 Si at 1.88 Å", "C7": "2 H at 1.10 Å (108° apart), 1 O at 1.41 Å and 1 C at 1.52 Å (O–C–C 107°)", "O": "1 C at 1.41 Å and 1 Si at 1.66 Å (C–O–Si 122°)", "Cl": "1 H at 2.00 Å"}, "lowest_mixture_of_other_formulas": [{"formula": "CH4", "space_group": "I-43m", "share_of_atoms": 0.729, "formation_energy_eV_per_atom": -0.258, "structure_is_from": "the Materials Project"}, {"formula": "C", "share_of_atoms": 0.104}, {"formula": "NH4Cl", "space_group": "P-43m", "share_of_atoms": 0.083, "formation_energy_eV_per_atom": -0.706, "structure_is_from": "the Materials Project"}, {"formula": "SiO2", "space_group": "P3_221", "share_of_atoms": 0.042, "formation_energy_eV_per_atom": -3.055, "structure_is_from": "the Materials Project"}, {"formula": "SiNCl", "space_group": "Pca2_1", "share_of_atoms": 0.042, "formation_energy_eV_per_atom": -1.423, "structure_is_from": "Alexandria"}], "energy_above_that_mixture_meV_per_atom": 122}, "structure": {"cell": {"a": 6.131, "b": 6.203, "c": 18.475, "alpha": 88.86, "beta": 88.02, "gamma": 62.12}, "sites": [["N", "2i", 0.1785, 0.2468, 0.4347], ["H", "2i", 0.0141, 0.7487, 0.6571], ["H", "2i", 0.0299, 0.2196, 0.6913], ["H", "2i", 0.0344, 0.3885, 0.7666], ["H", "2i", 0.0733, 0.6202, 0.4372], ["H", "2i", 0.0774, 0.9207, 0.8881], ["H", "2i", 0.0817, 0.6261, 0.0888], ["H", "2i", 0.1215, 0.0969, 0.0432], ["H", "2i", 0.1306, 0.1926, 0.1321], ["H", "2i", 0.1415, 0.1215, 0.4632], ["H", "2i", 0.1598, 0.0688, 0.772], ["H", "2i", 0.1756, 0.4547, 0.5622], ["H", "2i", 0.2185, 0.3448, 0.3283], ["H", "2i", 0.27, 0.646, 0.0174], ["H", "2i", 0.275, 0.6145, 0.7814], ["H", "2i", 0.3138, 0.8245, 0.3622], ["H", "2i", 0.2896, 0.4096, 0.8939], ["H", "2i", 0.3598, 0.2089, 0.4469], ["H", "2i", 0.4026, 0.4248, 0.086], ["H", "2i", 0.4, 0.097, 0.8744], ["H", "2i", 0.4319, 0.1886, 0.9619], ["H", "2i", 0.4344, 0.6052, 0.6993], ["H", "2i", 0.4561, 0.0804, 0.6515], ["H", "2i", 0.4999, 0.7177, 0.7777], ["Si", "2i", 0.2987, 0.7326, 0.2182], ["C", "2i", -0.0055, 0.503, 0.541], ["C", "2i", 0.0085, 0.2336, 0.7504], ["C", "2i", 0.1088, 0.0564, 0.1008], ["C", "2i", 0.1726, 0.2137, 0.3557], ["C", "2i", 0.2628, 0.6128, 0.0756], ["C", "2i", 0.3079, 0.7971, 0.1183], ["C", "2i", 0.3581, 0.957, 0.3335], ["C", "2i", 0.4387, 0.226, 0.9038], ["C", "2i", 0.4549, 0.5784, 0.7579], ["O", "2i", 0.3493, 0.9432, 0.2575], ["Cl", "2i", 0.294, 0.8378, 0.5522]], "relaxed_in": "r²SCAN+rVV10", "before_relaxation": {"source": "a measured one from the Crystallography Open Database", "space_group": "P-1", "cell": {"a": 6.209, "b": 6.413, "c": 18.795, "alpha": 88.99, "beta": 87.64, "gamma": 61.74}, "sites": [["N", "2i", 0.1726, 0.2484, 0.4358], ["H", "2i", 0.0002, 0.7513, 0.6546], ["H", "2i", 0.0231, 0.2158, 0.6959], ["H", "2i", 0.0242, 0.3608, 0.7642], ["H", "2i", 0.0499, 0.6057, 0.4378], ["H", "2i", 0.0571, 0.9291, 0.8819], ["H", "2i", 0.1041, 0.6385, 0.0951], ["H", "2i", 0.1139, 0.0886, 0.0548], ["H", "2i", 0.127, 0.173, 0.1334], ["H", "2i", 0.1347, 0.146, 0.4594], ["H", "2i", 0.1403, 0.0787, 0.7677], ["H", "2i", 0.1669, 0.4634, 0.5554], ["H", "2i", 0.2075, 0.3272, 0.3314], ["H", "2i", 0.2653, 0.6604, 0.0296], ["H", "2i", 0.3013, 0.5739, 0.7736], ["H", "2i", 0.3025, 0.8503, 0.3597], ["H", "2i", 0.3164, 0.3762, 0.8906], ["H", "2i", 0.3256, 0.2143, 0.4467], ["H", "2i", 0.3932, 0.4666, 0.0902], ["H", "2i", 0.4165, 0.1018, 0.8729], ["H", "2i", 0.4427, 0.1811, 0.951], ["H", "2i", 0.4566, 0.5728, 0.7034], ["H", "2i", 0.4857, 0.0739, 0.6506], ["H", "2i", 0.4917, 0.6755, 0.7765], ["Si", "2i", 0.2937, 0.7457, 0.2212], ["C", "2i", 0.0001, 0.507, 0.5403], ["C", "2i", 0.0094, 0.2238, 0.748], ["C", "2i", 0.1039, 0.0575, 0.1058], ["C", "2i", 0.1667, 0.2147, 0.3578], ["C", "2i", 0.263, 0.6268, 0.0807], ["C", "2i", 0.3039, 0.8067, 0.1229], ["C", "2i", 0.3472, 0.9641, 0.3358], ["C", "2i", 0.4451, 0.2151, 0.9], ["C", "2i", 0.4597, 0.5548, 0.7553], ["O", "2i", 0.3381, 0.95, 0.2603], ["Cl", "2i", 0.2966, 0.8448, 0.5505]]}}, "measured": ["Measured at 150 K: a = 6.209 Å, b = 6.413 Å, c = 18.795 Å, α = 88.99°, β = 87.64° and γ = 61.74° (Wen et al., Acta Crystallographica C, 2013; COD 2019045). The relaxed volume is 5.8% smaller. In the measured cell, the relaxed fractional coordinates put every atom but H within 0.15 Å of its measured place, and every H within 0.30 Å. A measured place of H is often rough, above all where it was found with X-rays, which hardly see H and put it too near the atom that it is bonded to."], "notes_on_the_results": {"notes": ["DFT reaches this structure both by itself and after a learned potential has taken the relaxation's first steps. No distortion of lower symmetry was looked for, except any that an order of spins or orbitals brings, so the crystal may be unstable against one.", "Its volume ends 6% smaller than in the measured structure from which it began. The calculation leaves out thermal and zero-point expansion.", "The strongest bonds, judged by their lengths, form separate H₄₆Si₂C₁₈O₂N₂ groups and single Cl atoms, and the shortest contact between those is H–Cl at 2.00 Å. Between atoms other than H it is N–Cl at 3.04 Å.", "The formation energy is relative to N₂ molecules, H₂ molecules, diamond Si, graphite, O₂ molecules and Cl₂ molecules.", "No moments survive from a start with parallel spins.", "The band gap is indirect, from the zone-boundary point k = (0, 0.5, 0.5) to the zone-boundary point k = (0, 0, 0.5). The least direct gap lies at the zone-boundary point k = (0, 0, 0.5). Here k is in the reciprocal axes of the conventional cell."]}, "run_times": {"relaxation_and_ground_state": ["The learned potential PET-MAD, first guess at the structure, which DFT may not use (72 atoms): 39 s on 4 vCPUs (Intel Xeon).", "r²SCAN+rVV10 single point, 2 runs (72 atoms, 16 k-points, spin-polarised): 11 to 16 s each on 16 vCPUs (AMD EPYC).", "r²SCAN+rVV10 relaxation, 4 runs (72 atoms): from 17 s (12 k-points, 7 steps) to 36 s (16 k-points, 11 steps) on 16 vCPUs (AMD EPYC), summing to 94 s.", "r²SCAN+rVV10 single point with band energies, 2 runs (72 atoms, 16 k-points): 11 s (bands at 14 k-points) and 28 s (bands at 74 k-points) on 16 vCPUs (AMD EPYC).", "Together these used 45 vCPU-minutes."]}}